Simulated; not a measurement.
{"property": "adsorption energy", "adsorbate": "ZnCl2", "adsorbate_name": "zinc dichloride", "adsorbate_formula": "Cl2Zn", "surface": "bare wurtzite ZnO(10-10)", "series": ["Adsorption of compounds of Zn on bare wurtzite ZnO(10-10), changing the ligands", "Adsorption of ZnCl2 on bare oxides, changing the oxide"], "definition": "The energy of the slab with one adsorbate, less those of the relaxed clean slab and the free adsorbate, so that a negative one means binding. It has no zero-point, thermal or spin–orbit term.", "method": "Plane-wave PAW DFT, with a dipole correction and Gaussian smearing of 0.01 eV, extrapolated to none. r²SCAN+rVV10 relaxed the slabs at a cutoff of 570 eV with the Γ point. rev-vdW-DF2, RPBE-D3, HSE06-D3 and ωB97M-V are self-consistent single points on those structures, at 510 eV (570 for ωB97M-V). D3 is the dftd3 library's, with zero damping for RPBE and Becke–Johnson damping for HSE06. The free adsorbate is in a box, at Γ. The DFT code's cutoffs are the middle of a smooth edge, and its single points have its search for lower electronic states. The slab's runs have no spin, and that with the adsorbate was tested for a magnetic state.", "slab": "The slab was cut from the bulk crystal, with 4 bilayers, of which the lowest 2 are held. Its back is bare and relaxed. Its cell has 64 Zn and 64 O, and one adsorbate on one side, which is 0.75 per nm².", "search": "The learned potential PET-MAD with D3 proposed poses from 80 starts and 24 further moves. DFT took a few steps in 10 trials, and went on to relax 3. The search was for the whole molecule, and didn't look for its reactions, whose products may lie much lower. Starts were put in contact, so a barrier may lie between the gas and a structure here.", "known_errors": "Against 25 measured energies of small molecules on bare MgO, TiO₂ and ZnO, r²SCAN+rVV10 passed our check. It missed them by 0.12 eV on average (20% of their mean), always binding too strongly, and changes between like cases by 0.08 eV (23%). The other methods' errors in the energies were 9% in rev-vdW-DF2, 17% in RPBE-D3, 24% in HSE06-D3 and 19% in ωB97M-V. None of those adsorbates had Cl or Zn, so this case counts as unchecked. In 76 adsorptions of molecules on silicon and, less often, its oxide and nitride, mostly weak ones, the mean differences from our values corrected to CCSD(T) were 8% (0.05 eV) for r²SCAN+rVV10, 10% for rev-vdW-DF2, 12% for ωB97M-V, 15% for RPBE-D3 and 17% for HSE06-D3. In 70 random cases, two searches that were at least as thorough as this one differed by over 0.05 eV in five (by up to 1.2 eV, or about 50%), and in a sixth only one of them found a minimum with the molecule whole. So a lower structure is missed in a few per cent or more. In 25 cases, 1.3 to 2 times the area moved the energy by 0.02 eV on average (1%), and 0.19 at most. In 27 cases on nine crystalline faces, a slab half as thick again moved it by 0.01 eV on average (1%) and 0.08 at most, but on rutile TiO₂(110) the thickness moved it by up to 0.3 eV (12%).", "adsorption_energy_eV": {"r²SCAN+rVV10": -2.93, "rev-vdW-DF2": -2.44, "RPBE-D3": -2.47, "HSE06-D3": -2.95, "ωB97M-V": -2.95}, "agreement": "The 5 functionals agree on the sign. They span 0.51 eV, or 17% of r²SCAN+rVV10's value.", "log10_of_the_desorption_rate_per_s": {"about": "Only an estimate, which takes the binding energy for the barrier. Its prefactor of 1e16 per second is assumed, and could be off by two or three powers of ten. Each 0.1 eV of error in the energy is about another, and r²SCAN+rVV10 mostly binds too strongly, so the true rate is probably higher, and may lie outside the range. A reaction may come first.", "150 °C": {"r²SCAN+rVV10": -19, "range_over_the_functionals": [-19, -13]}, "300 °C": {"r²SCAN+rVV10": -10, "range_over_the_functionals": [-10, -5]}}, "in_r²SCAN+rVV10": {"geometry": {"about": "A bond here is a distance within 0.4 Å of the sum of two covalent radii, or 0.3 Å with H.", "binding": "Its Zn is bonded to 2 O and 1 Zn of the surface; 2 of its Cl are each bonded to 1 Zn of the surface.", "bonds_to_the_surface": {"adsorbate Zn (which had bonds to 2 Cl) to surface O (which had bonds to 3 Zn)": {"ang": [2.01, 2.04], "bond_index_ICOBI": [0.2, 0.21]}, "adsorbate Zn (which had bonds to 2 Cl) to surface Zn (which had bonds to 4 O)": {"ang": [2.59], "bond_index_ICOBI": [0.01]}, "adsorbate Cl (which had bonds to 1 Zn) to surface Zn (which had bonds to 3 O)": {"ang": [2.44, 2.57], "bond_index_ICOBI": [0.2, 0.16]}}, "height_of_its_lowest_Zn_over_the_outermost_O_ang": 1.35, "its_most_changed_bonds_free_and_adsorbed_ang": {"Zn–Cl": [[2.054, 2.295], [2.054, 2.231]]}, "angles_free_and_adsorbed_deg": {"at its bonded Zn": [[180.0], [143.1]]}, "largest_move_in_the_slab_but_for_H_ang": {"Zn": 0.41}, "shortest_distance_to_its_periodic_images_ang": 6.17}, "parts_of_the_energy_eV": {"straining_the_slab": 1.08, "straining_the_adsorbate": 0.81, "between_its_periodic_images_without_the_slab": 0.01, "joining_the_two_in_those_shapes": -4.83}, "rVV10's_term_within_the_whole_eV": -0.36, "bader_charges_e": {"net_on_the_adsorbate's_atoms": 0.01, "at_its_closest_bonds_before_and_after": {"surface Zn (which had bonds to 4 O)": [1.29, 1.26], "adsorbate Zn (which had bonds to 2 Cl)": [1.09, 1.24], "surface O (which had bonds to 3 Zn)": [-1.24, -1.29], "adsorbate Cl (which had bonds to 1 Zn)": [-0.55, -0.61]}}, "dipole_of_the_free_adsorbate_debye": 0.0, "shift_of_the_vacuum_level_on_adsorption_eV": 0.09, "vibrations": {"about": "Harmonic and unscaled. The slab is fixed but for atoms bonded to the adsorbate (unless 6.5 or more times as heavy as their partner), so some modes are partly the slab's. The zero-point change is with all of it fixed. The adsorbed list has only modes with over 12% of their kinetic energy on the adsorbate, so it may lack the Zn–O stretching against the surface, in which mostly the slab's lighter atom moves. Modes against the surface are rough, and those under 100 cm⁻¹ aren't listed.", "free_per_cm": [524, 368, 111, 110], "adsorbed_per_cm": [329, 277, 263, 223, 209, 179, 149, 144, 137, 126, 118], "change_of_zero_point_energy_on_adsorption_eV": 0.02}, "other_relaxed_structures": [{"binding": "Its Zn is bonded to 1 O of the surface; 2 of its Cl are each bonded to 1 Zn of the surface.", "closest_bonds": ["adsorbate Zn (which had bonds to 2 Cl) to surface O (which had bonds to 3 Zn), 1.89 Å", "adsorbate Cl (which had bonds to 1 Zn) to surface Zn (which had bonds to 3 O), 2.42 Å"], "energy_from_the_same_zero_eV": -2.67}], "structure": {"about": "In Å, from the slab's nearest atom, with z along the outward normal.", "cell_ang": [[12.903, 0.0, 0.0], [0.0, 10.392, 0.0], [0.0, 0.0, 30.0]], "adsorbate": ["Zn -1.39 0.30 1.42", "Cl -1.51 -1.89 2.08", "Cl -0.91 2.36 2.14"], "nearest_atoms_of_the_slab": ["O 0.00 0.00 0.00", "O -2.93 0.08 0.11", "Zn 0.03 3.31 0.09", "Zn -3.00 -1.86 -0.01", "Zn -1.49 0.68 -1.14", "Zn 0.06 -1.92 -0.11", "O -1.50 -2.61 -0.98", "O -1.49 2.61 -0.98", "Zn -3.06 3.42 -0.23", "O 0.11 5.18 0.06", "Zn 1.71 0.64 -0.71", "Zn -4.65 0.63 -0.69"]}}, "orbital_levels_from_the_vacuum_eV": {"about": "A thin slab's edges differ from a thick crystal's, and may be those of either face. An empty level within 1.2 eV of the vacuum is left out.", "r²SCAN+rVV10": {"clean_slab_over_the_whole_zone": {"highest_filled": -5.9, "lowest_empty": -4.64}, "free_adsorbate": {"highest_filled": -8.07, "lowest_empty": -2.16}, "with_the_adsorbate_on_the_mesh": {"highest_filled": -6.0, "lowest_empty": -4.72, "shares_of_those_on_the_adsorbate": [0.0, 0.02]}}, "HSE06": {"clean_slab_over_the_whole_zone": {"highest_filled": -6.7, "lowest_empty": -4.16}, "free_adsorbate": {"highest_filled": -8.76, "lowest_empty": -1.97}, "with_the_adsorbate_on_the_mesh": {"highest_filled": -6.84, "lowest_empty": -4.27, "shares_of_those_on_the_adsorbate": [0.0, 0.01]}}}, "runs_below": "They are those on the slab with its adsorbate, and any that ran out of memory. The references' had like inputs, and are left out with their warnings. The first steps were stopped after six on purpose, which the DFT code can call a failure.", "run_times": ["search for poses with the learned potential PET-MAD-S 1.6.0 and D3 (131 atoms): 885 s on 16 vCPUs (AMD EPYC).", "r²SCAN+rVV10 first steps from several poses in the DFT code, 3 runs (131 atoms): 208 to 336 s each on 8 vCPUs (AMD EPYC, Intel Xeon).", "r²SCAN+rVV10 relaxation, 2 runs (131 atoms): 39 to 44 s each on 8 vCPUs (AMD EPYC).", "r²SCAN+rVV10 forces at displaced structures, for vibrations, in the DFT code (131 atoms): 5,145 s on 8 vCPUs (Intel Xeon).", "r²SCAN+rVV10 single point, 3 runs (131 atoms): 106 to 315 s each on 8 vCPUs (AMD EPYC, Intel Xeon).", "rev-vdW-DF2 and RPBE single points (131 atoms): 93 s on 8 vCPUs (Intel Xeon).", "HSE06 single point (131 atoms): 850 s on 8 vCPUs (Intel Xeon).", "ωB97M-V single point (131 atoms): 1,676 s on 8 vCPUs (AMD EPYC)."]}